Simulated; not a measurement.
{"formula": "Fe2Co5Ir", "space_group": "I4/mmm", "property": "optical response and colour of a metal", "method": {"name": "r²SCAN", "program": "dft", "known_error": "In our tests on 21 metals, its reflectance near 633 nm missed the measured one by 4 percentage points in the median, but by 19 to 28 in copper, TiN and AuAl₂, and in an earlier test by 38 in VN."}, "notes": ["The spectrum is that of independent particles, without local fields or spin–orbit coupling. The free electrons' damping isn't calculated, but taken as 0.1 eV. The transitions between bands are smeared by 0.1 eV, and their lifetimes, which would smooth peaks and dips, are left out.", "A reflectance is a flat surface's at normal incidence, and the colour is that of its mirror reflection in daylight. They and ε are means over polarisations. The film is free-standing and has that mean ε, and the sunlight is AM1.5G. The sphere is far smaller than the wavelength, and a value for a range is a mean over photon energy. The dip is the lowest clear local minimum from 390 to 750 nm, and its place is only rough.", "These are the figures of the magnetic order that is given, and can change much with that order. The plasma energy and colour can be far off if the moments are false.", "The lowest plasmon is taken as the first energy at which ε₁ rises through zero with an ε₂ under 2, or under 5 if that zero is sharp. The strongest peak of energy loss can lie far higher. Over 8 eV ε₁ often grazes zero, so the plasmon can be many eV wide, and another zero could have counted. Its energy hasn't been tested against measurement.", "The remaining notes are on the crystal's structure and ground state.", "r²SCAN puts the magnetic metals Cr, Fe and Co too low in energy beside many of their compounds, so one that has been made can seem unstable, most of all where that element is among its competing phases.", "The magnetic orders were compared without spin–orbit coupling, which is strong on Ir, and can change which is lowest.", "r²SCAN can give a metal moments that are too large, or that the real one lacks, and can choose the wrong order."], "values": {"unscreened_plasma_energy_of_free_electrons_eV": 5.18, "least_unscreened_plasma_energy_over_polarisations_eV": 4.94, "polarisation_of_plasmon_and_onset": "none, as they are those of the mean ε", "lowest_plasmon_eV": 15.62, "interband_onset_eV": null, "reflectance_percent": {"450 nm": 54, "550 nm": 55, "633 nm": 58, "650 nm": 59}, "permittivity_at_633_nm": {"ε1": -3.9, "ε2": 21}, "dip_in_reflectance": {"wavelength_nm": 470, "reflectance_percent": 54}, "interband_ε2": {"0.5 eV": 90, "0.75 eV": 56, "1 eV": 46, "1.25 eV": 31, "1.5 eV": 25, "2 eV": 21, "3 eV": 21, "5 eV": 5.4}, "plasmonic_quality_−ε1/ε2_at_633_nm": 0.18, "colour_CIELAB": {"L*": 80, "a*": 1, "b*": 1, "C*": 2}, "sunlight_absorbed_by_an_opaque_piece_percent": 35, "daylight_through_a_10_nm_film_percent": 21, "width_of_hyperbolic_range_eV": 0.0, "absorption_of_a_small_sphere_in_water_um2_per_um3": {"400 to 700 nm": 13, "700 to 1350 nm": 4.4}, "mean_interband_ε2_from_800_to_2500_nm": 45}, "structure": {"cell": {"a": 3.978, "c": 11.817}, "sites": [["Fe", "4e", 0, 0, 0.2492], ["Co", "2a", 0, 0, 0], ["Co", "8g", 0, 0.5, 0.1309], ["Ir", "2b", 0, 0, 0.5]], "relaxed_in": "r²SCAN", "starting_structure": "a calculated one from the Alexandria database"}, "ground_state": {"method": "r²SCAN", "program": "dft", "energy_above_hull_meV_per_atom": 22, "magnetic_order": "ferromagnetic"}, "notes_on_the_results": {"notes": ["The free electrons' plasma energy is 5.18 eV (5.3 across c and 4.9 along c). The mean ε₁ first rises through zero at 7.35 eV, but with an ε₂ of 3.6 that is too damped to count as a plasmon. With such a loss a zero counts only if its width is under a fifth of its energy, and this one's width is 2.26 eV. The lowest zero that is sharp, or has little loss, is the plasmon at 15.62 eV.", "Up to 8 eV, the mean ε₂ of the transitions between bands has a local peak of 4.8 at 7.7 eV. It is already over 1 at 0.3 eV, the lowest energy that is looked at, so no onset is given. A clear window, in which it stays under 1 just above the plasmon, is looked for only where the plasmon lies under 5 eV.", "At 633 nm, depending on the polarisation, it reflects 60% across c and 54% along c, a contrast of 5 points by the unrounded values.", "The absorption of a small sphere of it in water has no strong, clear peak between 0.5 and 5 eV, but rises to 96 μm² per μm³ by 5 eV. The sphere's plasmon needs ε₁ near −3.5 and a small ε₂.", "From 2.11 eV to 2.34 eV, ε₁ is negative for one polarisation and positive for another, and that is the widest of several such stretches. But to count as hyperbolic it has to be larger in size than ε₂ in both, and no such range is 0.05 eV wide. Within that stretch it comes nearest at 2.20 eV, where ε is −2.6 + 20i across c and 0.94 + 20i along c."]}, "run_times": {"this_property": ["r²SCAN single point with independent-particle optics (8 atoms, 972 k-points, 486-point k-mesh for the optics, 150 bands, k·p interpolation between the k-points, spin-polarised): 3.3 min on 4 vCPUs (Intel Xeon)."]}}